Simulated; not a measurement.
{"series": "A film of a wurtzite-type crystal (0001), 8 cation planes thick, at the polar bulk's lattice, between N-ended TaN(111) electrodes", "what_changes": "the film", "about": "These values are gathered from the members' own records, and the series may have further members that aren't given here. A pair of members is compared in the methods that have both. The methods disagree on it if two put it in opposite orders, each by more than any stated margin, and it's otherwise too close to tell if one is within that margin. Signs are counted likewise. A percentage is null where the mean size is within the margin. Agreement between methods doesn't show that they're right.", "quantities": [{"quantity": "the electron barrier with the polarisation pointing away from the electrode, where HSE06 was also run in the whole stack, in eV", "methods_and_checks": ["Each is a shorted, periodic stack at 0 K, relaxed in r²SCAN+rVV10 in VASP from one domain, with interfaces that the learned potential PET-MAD proposed. The other methods are single points on that structure. The electrodes are strained onto the film, by amounts and in cells that can differ between members. An alloy is one ordered arrangement. A stack with an electrode of pure Fe, Co or Ni has collinear spin, and any other has no spin, even if it's magnetic. A barrier is the distance from the Fermi level to the film's band edge, extrapolated to its outermost cations along the straight line of the electrostatic potential at its middle's atoms, whose slope is the field. In a polar (001) fluorite that line is fitted with a tail from each face, which falls to 31% a plane, so its field is the one that the middle would have without the faces' distortions. The values with HSE06's edges are r²SCAN+rVV10's, moved by HSE06's shift of the edge in the film's bulk, so for one bulk their changes are r²SCAN+rVV10's own. These ideal interfaces miss our marks against measured ones, which are rough, oxidised and full of defects. Our 52 barriers with HSE06's edges are a mean of 0.6 eV (28%) off, counting three that we couldn't calculate as wholly wrong, and their changes between electrodes 0.47 eV (94%), with 71% of signs right. In GaN the Fermi level always came out too near the valence band, by up to 1.2 eV. In our own tests, HSE06 in the whole stack differed from its edges alone by a mean of 0.15 eV, and by up to 0.7 (25%). An electrode twice as thick moved two stacks' barriers by up to 0.07 eV (3%), and Quantum ESPRESSO matched VASP's PBEsol barriers to a mean of 0.01 eV (under 1%). Faces of nearly the same energy can have very different barriers, and the search can miss a lower one. Between HfO₂, Hf₀.₅Zr₀.₅O₂ and ZrO₂ on one electrode, beyond the usual shift between those films, 30% of the barriers differed by over 0.25 eV (14% of their mean), and the worst by 2.5 eV, which can reverse the change on switching. So such a difference may come from the face that was found, and not from the film or electrode."], "members": [{"member": "Al₀.₆₇Sc₀.₃₃N", "note": "Its cell has 28 Å², with an electrode strained by up to 5%. It has doubts on a distorted electrode.", "HSE06's edges on r²SCAN+rVV10's line-up": 1.67, "HSE06 in the whole stack": 1.66}, {"member": "GaN", "note": "Its cell has 9 Å², with an electrode strained by up to 3%. It has doubts on a distorted electrode.", "HSE06's edges on r²SCAN+rVV10's line-up": 1.53, "HSE06 in the whole stack": 1.77}], "agreement": {"HSE06 in the whole stack against HSE06's edges on r²SCAN+rVV10's line-up": {"on_each_member's_sign": {"agree": 2, "disagree": 0}, "on_each_pair's_order": {"agree": 0, "disagree": 1}, "mean_difference": 0.115, "mean_absolute_difference_as_percent_of_the_mean_size": 7.8, "mean_absolute_difference_in_changes_between_members_as_percent_of_their_mean_size": 178.6}}}, {"quantity": "the electron barrier with the polarisation pointing towards the electrode, where HSE06 was also run in the whole stack, in eV", "methods_and_checks": ["Each is a shorted, periodic stack at 0 K, relaxed in r²SCAN+rVV10 in VASP from one domain, with interfaces that the learned potential PET-MAD proposed. The other methods are single points on that structure. The electrodes are strained onto the film, by amounts and in cells that can differ between members. An alloy is one ordered arrangement. A stack with an electrode of pure Fe, Co or Ni has collinear spin, and any other has no spin, even if it's magnetic. A barrier is the distance from the Fermi level to the film's band edge, extrapolated to its outermost cations along the straight line of the electrostatic potential at its middle's atoms, whose slope is the field. In a polar (001) fluorite that line is fitted with a tail from each face, which falls to 31% a plane, so its field is the one that the middle would have without the faces' distortions. The values with HSE06's edges are r²SCAN+rVV10's, moved by HSE06's shift of the edge in the film's bulk, so for one bulk their changes are r²SCAN+rVV10's own. These ideal interfaces miss our marks against measured ones, which are rough, oxidised and full of defects. Our 52 barriers with HSE06's edges are a mean of 0.6 eV (28%) off, counting three that we couldn't calculate as wholly wrong, and their changes between electrodes 0.47 eV (94%), with 71% of signs right. In GaN the Fermi level always came out too near the valence band, by up to 1.2 eV. In our own tests, HSE06 in the whole stack differed from its edges alone by a mean of 0.15 eV, and by up to 0.7 (25%). An electrode twice as thick moved two stacks' barriers by up to 0.07 eV (3%), and Quantum ESPRESSO matched VASP's PBEsol barriers to a mean of 0.01 eV (under 1%). Faces of nearly the same energy can have very different barriers, and the search can miss a lower one. Between HfO₂, Hf₀.₅Zr₀.₅O₂ and ZrO₂ on one electrode, beyond the usual shift between those films, 30% of the barriers differed by over 0.25 eV (14% of their mean), and the worst by 2.5 eV, which can reverse the change on switching. So such a difference may come from the face that was found, and not from the film or electrode."], "members": [{"member": "Al₀.₆₇Sc₀.₃₃N", "note": "Its cell has 28 Å², with an electrode strained by up to 5%. It has doubts on a distorted electrode.", "HSE06's edges on r²SCAN+rVV10's line-up": 1.63, "HSE06 in the whole stack": 1.7}, {"member": "GaN", "note": "Its cell has 9 Å², with an electrode strained by up to 3%. It has doubts on a distorted electrode.", "HSE06's edges on r²SCAN+rVV10's line-up": 1.21, "HSE06 in the whole stack": 1.27}], "agreement": {"HSE06 in the whole stack against HSE06's edges on r²SCAN+rVV10's line-up": {"on_each_member's_sign": {"agree": 2, "disagree": 0}, "on_each_pair's_order": {"agree": 1, "disagree": 0}, "mean_difference": 0.065, "mean_absolute_difference_as_percent_of_the_mean_size": 4.6, "mean_absolute_difference_in_changes_between_members_as_percent_of_their_mean_size": 2.4}}}, {"quantity": "the electron barrier at the top electrode, with the polarisation pointing towards it, with HSE06's band edges, in eV", "methods_and_checks": ["Each is a shorted, periodic stack at 0 K, relaxed in r²SCAN+rVV10 in VASP from one domain, with interfaces that the learned potential PET-MAD proposed. The other methods are single points on that structure. The electrodes are strained onto the film, by amounts and in cells that can differ between members. An alloy is one ordered arrangement. A stack with an electrode of pure Fe, Co or Ni has collinear spin, and any other has no spin, even if it's magnetic. A barrier is the distance from the Fermi level to the film's band edge, extrapolated to its outermost cations along the straight line of the electrostatic potential at its middle's atoms, whose slope is the field. In a polar (001) fluorite that line is fitted with a tail from each face, which falls to 31% a plane, so its field is the one that the middle would have without the faces' distortions. The values with HSE06's edges are r²SCAN+rVV10's, moved by HSE06's shift of the edge in the film's bulk, so for one bulk their changes are r²SCAN+rVV10's own. These ideal interfaces miss our marks against measured ones, which are rough, oxidised and full of defects. Our 52 barriers with HSE06's edges are a mean of 0.6 eV (28%) off, counting three that we couldn't calculate as wholly wrong, and their changes between electrodes 0.47 eV (94%), with 71% of signs right. In GaN the Fermi level always came out too near the valence band, by up to 1.2 eV. In our own tests, HSE06 in the whole stack differed from its edges alone by a mean of 0.15 eV, and by up to 0.7 (25%). An electrode twice as thick moved two stacks' barriers by up to 0.07 eV (3%), and Quantum ESPRESSO matched VASP's PBEsol barriers to a mean of 0.01 eV (under 1%). Faces of nearly the same energy can have very different barriers, and the search can miss a lower one. Between HfO₂, Hf₀.₅Zr₀.₅O₂ and ZrO₂ on one electrode, beyond the usual shift between those films, 30% of the barriers differed by over 0.25 eV (14% of their mean), and the worst by 2.5 eV, which can reverse the change on switching. So such a difference may come from the face that was found, and not from the film or electrode."]}, {"quantity": "the electron barrier at the top electrode, with the polarisation pointing towards it, in eV", "methods_and_checks": ["Each is a shorted, periodic stack at 0 K, relaxed in r²SCAN+rVV10 in VASP from one domain, with interfaces that the learned potential PET-MAD proposed. The other methods are single points on that structure. The electrodes are strained onto the film, by amounts and in cells that can differ between members. An alloy is one ordered arrangement. A stack with an electrode of pure Fe, Co or Ni has collinear spin, and any other has no spin, even if it's magnetic. A barrier is the distance from the Fermi level to the film's band edge, extrapolated to its outermost cations along the straight line of the electrostatic potential at its middle's atoms, whose slope is the field. In a polar (001) fluorite that line is fitted with a tail from each face, which falls to 31% a plane, so its field is the one that the middle would have without the faces' distortions. These ideal interfaces miss our marks against measured ones, which are rough, oxidised and full of defects. Our 52 barriers with HSE06's edges are a mean of 0.6 eV (28%) off, counting three that we couldn't calculate as wholly wrong, and their changes between electrodes 0.47 eV (94%), with 71% of signs right. In GaN the Fermi level always came out too near the valence band, by up to 1.2 eV. In our own tests, HSE06 in the whole stack differed from its edges alone by a mean of 0.15 eV, and by up to 0.7 (25%). An electrode twice as thick moved two stacks' barriers by up to 0.07 eV (3%), and Quantum ESPRESSO matched VASP's PBEsol barriers to a mean of 0.01 eV (under 1%). Faces of nearly the same energy can have very different barriers, and the search can miss a lower one. Between HfO₂, Hf₀.₅Zr₀.₅O₂ and ZrO₂ on one electrode, beyond the usual shift between those films, 30% of the barriers differed by over 0.25 eV (14% of their mean), and the worst by 2.5 eV, which can reverse the change on switching. So such a difference may come from the face that was found, and not from the film or electrode."]}, {"quantity": "the electron barrier at the top electrode, with the polarisation pointing away from it, with HSE06's band edges, in eV", "methods_and_checks": ["Each is a shorted, periodic stack at 0 K, relaxed in r²SCAN+rVV10 in VASP from one domain, with interfaces that the learned potential PET-MAD proposed. The other methods are single points on that structure. The electrodes are strained onto the film, by amounts and in cells that can differ between members. An alloy is one ordered arrangement. A stack with an electrode of pure Fe, Co or Ni has collinear spin, and any other has no spin, even if it's magnetic. A barrier is the distance from the Fermi level to the film's band edge, extrapolated to its outermost cations along the straight line of the electrostatic potential at its middle's atoms, whose slope is the field. In a polar (001) fluorite that line is fitted with a tail from each face, which falls to 31% a plane, so its field is the one that the middle would have without the faces' distortions. The values with HSE06's edges are r²SCAN+rVV10's, moved by HSE06's shift of the edge in the film's bulk, so for one bulk their changes are r²SCAN+rVV10's own. These ideal interfaces miss our marks against measured ones, which are rough, oxidised and full of defects. Our 52 barriers with HSE06's edges are a mean of 0.6 eV (28%) off, counting three that we couldn't calculate as wholly wrong, and their changes between electrodes 0.47 eV (94%), with 71% of signs right. In GaN the Fermi level always came out too near the valence band, by up to 1.2 eV. In our own tests, HSE06 in the whole stack differed from its edges alone by a mean of 0.15 eV, and by up to 0.7 (25%). An electrode twice as thick moved two stacks' barriers by up to 0.07 eV (3%), and Quantum ESPRESSO matched VASP's PBEsol barriers to a mean of 0.01 eV (under 1%). Faces of nearly the same energy can have very different barriers, and the search can miss a lower one. Between HfO₂, Hf₀.₅Zr₀.₅O₂ and ZrO₂ on one electrode, beyond the usual shift between those films, 30% of the barriers differed by over 0.25 eV (14% of their mean), and the worst by 2.5 eV, which can reverse the change on switching. So such a difference may come from the face that was found, and not from the film or electrode."]}, {"quantity": "the electron barrier at the top electrode, with the polarisation pointing away from it, in eV", "methods_and_checks": ["Each is a shorted, periodic stack at 0 K, relaxed in r²SCAN+rVV10 in VASP from one domain, with interfaces that the learned potential PET-MAD proposed. The other methods are single points on that structure. The electrodes are strained onto the film, by amounts and in cells that can differ between members. An alloy is one ordered arrangement. A stack with an electrode of pure Fe, Co or Ni has collinear spin, and any other has no spin, even if it's magnetic. A barrier is the distance from the Fermi level to the film's band edge, extrapolated to its outermost cations along the straight line of the electrostatic potential at its middle's atoms, whose slope is the field. In a polar (001) fluorite that line is fitted with a tail from each face, which falls to 31% a plane, so its field is the one that the middle would have without the faces' distortions. These ideal interfaces miss our marks against measured ones, which are rough, oxidised and full of defects. Our 52 barriers with HSE06's edges are a mean of 0.6 eV (28%) off, counting three that we couldn't calculate as wholly wrong, and their changes between electrodes 0.47 eV (94%), with 71% of signs right. In GaN the Fermi level always came out too near the valence band, by up to 1.2 eV. In our own tests, HSE06 in the whole stack differed from its edges alone by a mean of 0.15 eV, and by up to 0.7 (25%). An electrode twice as thick moved two stacks' barriers by up to 0.07 eV (3%), and Quantum ESPRESSO matched VASP's PBEsol barriers to a mean of 0.01 eV (under 1%). Faces of nearly the same energy can have very different barriers, and the search can miss a lower one. Between HfO₂, Hf₀.₅Zr₀.₅O₂ and ZrO₂ on one electrode, beyond the usual shift between those films, 30% of the barriers differed by over 0.25 eV (14% of their mean), and the worst by 2.5 eV, which can reverse the change on switching. So such a difference may come from the face that was found, and not from the film or electrode."]}, {"quantity": "the upward polarisation in the film's middle, as a share of the bulk's at the same strain, after relaxing from the upward state", "methods_and_checks": ["Each is a shorted, periodic stack at 0 K, relaxed in r²SCAN+rVV10 in VASP from one domain, with interfaces that the learned potential PET-MAD proposed. The other methods are single points on that structure. The electrodes are strained onto the film, by amounts and in cells that can differ between members. An alloy is one ordered arrangement. A stack with an electrode of pure Fe, Co or Ni has collinear spin, and any other has no spin, even if it's magnetic. The barriers' changes on switching also miss our mark. Eight are a mean of 0.7 eV (130%) from measured ones, which is worse than guessing no change. SrRuO₃'s screening length on BaTiO₃ is 2.1 and 3.4 times two measured ones. An electrode twice as thick moved two stacks' changes by 0.05 eV (14 and 10%). Faces of nearly the same energy can have very different barriers, and the search can miss a lower one. Between HfO₂, Hf₀.₅Zr₀.₅O₂ and ZrO₂ on one electrode, beyond the usual shift between those films, 30% of the barriers differed by over 0.25 eV (14% of their mean), and the worst by 2.5 eV, which can reverse the change on switching. So such a difference may come from the face that was found, and not from the film or electrode."], "members": [{"member": "Al₀.₆₇Sc₀.₃₃N", "note": "Its cell has 28 Å², with an electrode strained by up to 5%. It has doubts on a distorted electrode.", "r²SCAN+rVV10": 1.01}, {"member": "Al₀.₇₅Sc₀.₂₅N", "note": "Its cell has 36 Å², with an electrode strained by up to 4%. It has doubts on a distorted electrode.", "r²SCAN+rVV10": 1.02}, {"member": "Al₀.₇₅Y₀.₂₅N", "note": "Its cell has 37 Å², with an electrode strained by up to 8%. It has doubts on a distorted electrode.", "r²SCAN+rVV10": 1.02}, {"member": "Al₀.₈₆B₀.₁₄N", "note": "Its cell has 56 Å², with an electrode strained by up to 2%. It has doubts on a distorted electrode. ", "r²SCAN+rVV10": 1.02}, {"member": "Al₀.₈₆Sc₀.₁₄N", "note": "Its cell has 61 Å², with an electrode strained by up to 2%. It has doubts on a distorted electrode.", "r²SCAN+rVV10": 0.99}, {"member": "GaN", "note": "Its cell has 9 Å², with an electrode strained by up to 3%. It has doubts on a distorted electrode.", "r²SCAN+rVV10": 0.99}, {"member": "Ga₀.₆₇Sc₀.₃₃N", "note": "Its cell has 28 Å², with an electrode strained by up to 7%. It has doubts on a distorted electrode.", "r²SCAN+rVV10": 1.0}, {"member": "ZnO", "note": "Its cell has 9 Å², with an electrode strained by up to 4%. It has doubts on a distorted electrode and the k-mesh. ", "r²SCAN+rVV10": 1.02}, {"member": "Zn₀.₆₇Mg₀.₃₃O", "note": "Its cell has 27 Å², with an electrode strained by up to 4%. It has doubts on a distorted electrode and the k-mesh. ", "r²SCAN+rVV10": 1.01}]}, {"quantity": "the top electrode's electron barrier with the polarisation pointing away from it, less that with it pointing towards it, in eV", "methods_and_checks": ["Each is a shorted, periodic stack at 0 K, relaxed in r²SCAN+rVV10 in VASP from one domain, with interfaces that the learned potential PET-MAD proposed. The other methods are single points on that structure. The electrodes are strained onto the film, by amounts and in cells that can differ between members. An alloy is one ordered arrangement. A stack with an electrode of pure Fe, Co or Ni has collinear spin, and any other has no spin, even if it's magnetic. A barrier is the distance from the Fermi level to the film's band edge, extrapolated to its outermost cations along the straight line of the electrostatic potential at its middle's atoms, whose slope is the field. In a polar (001) fluorite that line is fitted with a tail from each face, which falls to 31% a plane, so its field is the one that the middle would have without the faces' distortions. A cubic electrode on a perovskite starts from one registry in both polarities, and otherwise each polarity has its own lowest interfaces. A change in their bonding can outweigh the imperfect screening, and reverse the sign. The barriers' changes on switching also miss our mark. Eight are a mean of 0.7 eV (130%) from measured ones, which is worse than guessing no change. SrRuO₃'s screening length on BaTiO₃ is 2.1 and 3.4 times two measured ones. An electrode twice as thick moved two stacks' changes by 0.05 eV (14 and 10%). Faces of nearly the same energy can have very different barriers, and the search can miss a lower one. Between HfO₂, Hf₀.₅Zr₀.₅O₂ and ZrO₂ on one electrode, beyond the usual shift between those films, 30% of the barriers differed by over 0.25 eV (14% of their mean), and the worst by 2.5 eV, which can reverse the change on switching. So such a difference may come from the face that was found, and not from the film or electrode."], "members": [{"member": "Al₀.₆₇Sc₀.₃₃N", "note": "Its cell has 28 Å², with an electrode strained by up to 5%. It has doubts on a distorted electrode."}, {"member": "Al₀.₇₅Sc₀.₂₅N", "note": "Its cell has 36 Å², with an electrode strained by up to 4%. It has doubts on a distorted electrode."}, {"member": "Al₀.₇₅Y₀.₂₅N", "note": "Its cell has 37 Å², with an electrode strained by up to 8%. It has doubts on a distorted electrode."}, {"member": "Al₀.₈₆B₀.₁₄N", "note": "Its cell has 56 Å², with an electrode strained by up to 2%. It has doubts on a distorted electrode. ", "r²SCAN+rVV10": -0.72, "PBEsol": -0.6, "LDA": -0.58, "RPBE": -0.61, "TASK": -0.91}, {"member": "Al₀.₈₆Sc₀.₁₄N", "note": "Its cell has 61 Å², with an electrode strained by up to 2%. It has doubts on a distorted electrode.", "LDA": 0.08, "RPBE": 0.08, "TASK": 0.0}, {"member": "GaN", "note": "Its cell has 9 Å², with an electrode strained by up to 3%. It has doubts on a distorted electrode.", "PBEsol": 0.28, "LDA": 0.29, "RPBE": 0.28}, {"member": "Ga₀.₆₇Sc₀.₃₃N", "note": "Its cell has 28 Å², with an electrode strained by up to 7%. It has doubts on a distorted electrode."}, {"member": "ZnO", "note": "Its cell has 9 Å², with an electrode strained by up to 4%. It has doubts on a distorted electrode and the k-mesh. ", "r²SCAN+rVV10": -0.7, "PBEsol": -0.58, "LDA": -0.59, "RPBE": -0.65}, {"member": "Zn₀.₆₇Mg₀.₃₃O", "note": "Its cell has 27 Å², with an electrode strained by up to 4%. It has doubts on a distorted electrode and the k-mesh. ", "r²SCAN+rVV10": -0.59, "RPBE": -0.53}]}, {"quantity": "the top electrode's effective screening length, in Å", "methods_and_checks": ["Each is a shorted, periodic stack at 0 K, relaxed in r²SCAN+rVV10 in VASP from one domain, with interfaces that the learned potential PET-MAD proposed. The other methods are single points on that structure. The electrodes are strained onto the film, by amounts and in cells that can differ between members. An alloy is one ordered arrangement. A stack with an electrode of pure Fe, Co or Ni has collinear spin, and any other has no spin, even if it's magnetic. A barrier is the distance from the Fermi level to the film's band edge, extrapolated to its outermost cations along the straight line of the electrostatic potential at its middle's atoms, whose slope is the field. In a polar (001) fluorite that line is fitted with a tail from each face, which falls to 31% a plane, so its field is the one that the middle would have without the faces' distortions. The effective screening length is ε₀ times the barrier's change on switching, over the displacement field's. A cubic electrode on a perovskite starts from one registry in both polarities, and otherwise each polarity has its own lowest interfaces. A change in their bonding can outweigh the imperfect screening, and reverse the sign. The barriers' changes on switching also miss our mark. Eight are a mean of 0.7 eV (130%) from measured ones, which is worse than guessing no change. SrRuO₃'s screening length on BaTiO₃ is 2.1 and 3.4 times two measured ones. An electrode twice as thick moved two stacks' changes by 0.05 eV (14 and 10%). Faces of nearly the same energy can have very different barriers, and the search can miss a lower one. Between HfO₂, Hf₀.₅Zr₀.₅O₂ and ZrO₂ on one electrode, beyond the usual shift between those films, 30% of the barriers differed by over 0.25 eV (14% of their mean), and the worst by 2.5 eV, which can reverse the change on switching. So such a difference may come from the face that was found, and not from the film or electrode."], "members": [{"member": "Al₀.₆₇Sc₀.₃₃N", "note": "Its cell has 28 Å², with an electrode strained by up to 5%. It has doubts on a distorted electrode."}, {"member": "Al₀.₇₅Sc₀.₂₅N", "note": "Its cell has 36 Å², with an electrode strained by up to 4%. It has doubts on a distorted electrode."}, {"member": "Al₀.₇₅Y₀.₂₅N", "note": "Its cell has 37 Å², with an electrode strained by up to 8%. It has doubts on a distorted electrode."}, {"member": "Al₀.₈₆B₀.₁₄N", "note": "Its cell has 56 Å², with an electrode strained by up to 2%. It has doubts on a distorted electrode. ", "r²SCAN+rVV10": -0.022}, {"member": "Al₀.₈₆Sc₀.₁₄N", "note": "Its cell has 61 Å², with an electrode strained by up to 2%. It has doubts on a distorted electrode."}, {"member": "GaN", "note": "Its cell has 9 Å², with an electrode strained by up to 3%. It has doubts on a distorted electrode.", "r²SCAN+rVV10": 0.011}, {"member": "Ga₀.₆₇Sc₀.₃₃N", "note": "Its cell has 28 Å², with an electrode strained by up to 7%. It has doubts on a distorted electrode."}, {"member": "ZnO", "note": "Its cell has 9 Å², with an electrode strained by up to 4%. It has doubts on a distorted electrode and the k-mesh. ", "r²SCAN+rVV10": -0.035}, {"member": "Zn₀.₆₇Mg₀.₃₃O", "note": "Its cell has 27 Å², with an electrode strained by up to 4%. It has doubts on a distorted electrode and the k-mesh. ", "r²SCAN+rVV10": -0.031}]}, {"quantity": "the field along the polarisation, in MV/cm", "methods_and_checks": ["Each is a shorted, periodic stack at 0 K, relaxed in r²SCAN+rVV10 in VASP from one domain, with interfaces that the learned potential PET-MAD proposed. The other methods are single points on that structure. The electrodes are strained onto the film, by amounts and in cells that can differ between members. An alloy is one ordered arrangement. A stack with an electrode of pure Fe, Co or Ni has collinear spin, and any other has no spin, even if it's magnetic. A barrier is the distance from the Fermi level to the film's band edge, extrapolated to its outermost cations along the straight line of the electrostatic potential at its middle's atoms, whose slope is the field. In a polar (001) fluorite that line is fitted with a tail from each face, which falls to 31% a plane, so its field is the one that the middle would have without the faces' distortions. A cubic electrode on a perovskite starts from one registry in both polarities, and otherwise each polarity has its own lowest interfaces. A change in their bonding can outweigh the imperfect screening, and reverse the sign. The barriers' changes on switching also miss our mark. Eight are a mean of 0.7 eV (130%) from measured ones, which is worse than guessing no change. SrRuO₃'s screening length on BaTiO₃ is 2.1 and 3.4 times two measured ones. An electrode twice as thick moved two stacks' changes by 0.05 eV (14 and 10%). Faces of nearly the same energy can have very different barriers, and the search can miss a lower one. Between HfO₂, Hf₀.₅Zr₀.₅O₂ and ZrO₂ on one electrode, beyond the usual shift between those films, 30% of the barriers differed by over 0.25 eV (14% of their mean), and the worst by 2.5 eV, which can reverse the change on switching. So such a difference may come from the face that was found, and not from the film or electrode."], "members": [{"member": "Al₀.₆₇Sc₀.₃₃N", "note": "Its cell has 28 Å², with an electrode strained by up to 5%. It has doubts on a distorted electrode."}, {"member": "Al₀.₇₅Sc₀.₂₅N", "note": "Its cell has 36 Å², with an electrode strained by up to 4%. It has doubts on a distorted electrode."}, {"member": "Al₀.₇₅Y₀.₂₅N", "note": "Its cell has 37 Å², with an electrode strained by up to 8%. It has doubts on a distorted electrode."}, {"member": "Al₀.₈₆B₀.₁₄N", "note": "Its cell has 56 Å², with an electrode strained by up to 2%. It has doubts on a distorted electrode. ", "r²SCAN+rVV10": 4.24, "PBEsol": 3.55, "LDA": 3.43, "RPBE": 3.61, "TASK": 5.34}, {"member": "Al₀.₈₆Sc₀.₁₄N", "note": "Its cell has 61 Å², with an electrode strained by up to 2%. It has doubts on a distorted electrode.", "r²SCAN+rVV10": -0.3, "LDA": -0.44, "RPBE": -0.44, "TASK": -0.02}, {"member": "GaN", "note": "Its cell has 9 Å², with an electrode strained by up to 3%. It has doubts on a distorted electrode.", "PBEsol": -1.55, "LDA": -1.61, "RPBE": -1.54}, {"member": "Ga₀.₆₇Sc₀.₃₃N", "note": "Its cell has 28 Å², with an electrode strained by up to 7%. It has doubts on a distorted electrode."}, {"member": "ZnO", "note": "Its cell has 9 Å², with an electrode strained by up to 4%. It has doubts on a distorted electrode and the k-mesh. ", "r²SCAN+rVV10": 3.87, "PBEsol": 3.2, "RPBE": 3.54}, {"member": "Zn₀.₆₇Mg₀.₃₃O", "note": "Its cell has 27 Å², with an electrode strained by up to 4%. It has doubts on a distorted electrode and the k-mesh. ", "r²SCAN+rVV10": 3.24, "PBEsol": 2.58, "LDA": 2.59, "RPBE": 2.92}]}]}